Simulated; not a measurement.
{"formula": "YPdIn2", "space_group": "Cmcm", "property": "relaxed structure and formation energy", "method": {"name": "r²SCAN", "program": "dft", "known_error": "On alloys and other crystals with few anions or none in our tests, it missed measured formation enthalpies by 0.05 eV per atom and volumes by 1.5% on average. Its competing phases and elements may have used any of our builds. Put on one zero, their energies agreed within 0.13 meV per atom in nine of ten, but about one magnetic run in fifty ended in another state."}, "notes": ["A learned potential took the relaxation's first steps, and DFT finished it. No distortion of lower symmetry was looked for, except any that an order of spins or orbitals brings, so the crystal may be unstable against one.", "The hull is built from a list of measured and predicted phases of these elements, in the same method. Most of those were relaxed by a learned potential and then loosely by DFT, which in a few left the potential's cell as it was.", "In our tests the cohesive energies of 22 transition metals missed by 0.4 eV per atom on average, and a compound carries its elements' errors in proportion.", "The states at the Fermi level are averaged over about 0.1 eV.", "The formation energy is relative to hcp Y (ferromagnetic in r²SCAN, unlike the real metal; the moments lower that metal by about 40 meV per Y atom), fcc Pd (ferromagnetic in r²SCAN, unlike the real metal; the moments lower that metal by about 10 meV per Pd atom) and tetragonal In."], "structure": {"cell": {"a": 4.507, "b": 10.574, "c": 7.388}, "sites": [["Y", "4c", 0, 0.0746, 0.25], ["Pd", "4c", 0, 0.792, 0.25], ["In", "8f", 0, 0.3625, 0.0492]], "relaxed_in": "r²SCAN", "before_relaxation": {"source": "a calculated one from the Alexandria database", "space_group": "Cmcm", "cell": {"a": 4.533, "b": 10.637, "c": 7.441}, "sites": [["Y", "4c", 0, 0.0753, 0.25], ["Pd", "4c", 0, 0.7926, 0.25], ["In", "8f", 0, 0.3631, 0.0486]]}}, "values": {"formation_energy_eV_per_atom": -0.763, "energy_above_hull_meV_per_atom": 8, "cohesive_energy_eV_per_atom": 4.02, "band_gap_eV": 0.0, "states_at_fermi_level_per_eV_per_atom": 0.4, "unenhanced_sommerfeld_coefficient_mJ_per_K2_per_mol_of_atoms": 0.93, "density_g_per_cm3": 8.02, "volume_Å3_per_atom": 22.01, "magnetic_order": "none", "dimensions_of_bonding": 3, "is_polar": false, "nearest_neighbours_Å": {"Pd–In": 2.75, "Y–Pd": 2.99}, "neighbours": {"Y": "3 Pd (1 at 2.99 and 2 at 3.22 Å) and 10 In (4 at 3.23, 2 at 3.39 and 4 at 3.51 Å)", "Pd": "6 In (2 at 2.75 and 4 at 2.80 Å) and 3 Y (1 at 2.99 and 2 at 3.22 Å)", "In": "3 Pd (1 at 2.75 and 2 at 2.80 Å), 4 In (1 at 2.97, 1 at 3.00 and 2 at 3.36 Å) and 5 Y (2 at 3.23, 1 at 3.39 and 2 at 3.51 Å)"}, "lowest_mixture_of_other_formulas": [{"formula": "Y2Pd3In5", "space_group": "Cmc2_1", "share_of_atoms": 0.625, "formation_energy_eV_per_atom": -0.721, "structure_is_from": "Alexandria"}, {"formula": "Y3Pd2In4", "space_group": "P-6", "share_of_atoms": 0.188, "formation_energy_eV_per_atom": -0.817, "structure_is_by_analogy": true}, {"formula": "Y3PdIn5", "space_group": "P-62m", "share_of_atoms": 0.188, "formation_energy_eV_per_atom": -0.725, "structure_is_by_analogy": true}], "energy_above_that_mixture_meV_per_atom": -23}, "notes_on_the_results": {"notes": ["The crystal lies 8 meV per atom above another structure of this formula, one built by analogy with a form of TbPdIn₂, in space group I4mm. That structure has a formation energy of −0.771 eV per atom and 21.8 Å³ per atom, and is listed with 40 atoms in its primitive cell. On its own mesh of k-points, that structure's gap is zero in r²SCAN.", "The relaxed crystal is itself among the listed phases, one built by analogy with a form of LaPdIn₂.", "No lower state came from starting with parallel or opposed spins."]}, "run_times": {"relaxation_and_ground_state": ["The learned potential PET-MAD, first guess at the structure, which DFT may not use (8 atoms): 13 s on 4 vCPUs (AMD EPYC).", "r²SCAN single point, 7 runs (8 atoms): from 10 s (192 k-points, light settings) to 24 s (540 k-points) on 4 vCPUs (AMD EPYC), summing to 1.8 min.", "r²SCAN single point, 4 runs (16 atoms, 96 k-points, spin-polarised, light settings): 13 to 17 s each on 16 vCPUs (AMD EPYC), summing to 61 s.", "r²SCAN relaxation, 2 runs (8 atoms, 5 steps): 11 s (240 k-points) and 13 s (540 k-points) on 16 vCPUs (AMD EPYC).", "r²SCAN single point with band energies (8 atoms, 240 k-points, bands at 244 k-points): 11 s on 16 vCPUs (AMD EPYC).", "Together these used 34 vCPU-minutes."]}}